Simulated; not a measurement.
{"formula": "Ba2ScAlSe5", "space_group": "Cmc2_1", "property": "large polarons", "method": {"name": "r²SCAN+rVV10, by Fröhlich's model and Feynman's solution of it, from the band masses, the Born charges and the vibrations at Γ, with the response to a field in r²SCAN", "program": "dft", "known_error": "In our tests on six simple semiconductors and halides, the electrons' coupling lay within 20% of the value that follows from measurements in five (listed by Devreese, arXiv:cond-mat/0004497) and was half of it in CuCl (whose measured phonon we took from memory), and holes, edges of d or f bands and compounds of Pb, Bi or Po weren't tested."}, "notes": ["Spin–orbit coupling is left out. Where an edge is made of the levels of Se, other than s levels, it can change that carrier's mass severalfold, and the other values change with the mass.", "Masses are in electron masses, at the polar phonons' energy from each band edge, and α is the Fröhlich coupling. The model leaves out short-range forces, which can trap a carrier whatever its α.", "Here k is in the reciprocal vectors of the cell that is given.", "The remaining notes are on the crystal's structure and ground state.", "The gap in r²SCAN+rVV10 is typically 20 to 30% too narrow, by our tests."], "values": {"electron_frohlich_coupling": 1.86, "electron_polaron_binding_meV": 45, "electron_polaron_mass_m_e": 0.82, "hole_frohlich_coupling": 2.39, "hole_polaron_binding_meV": 59, "hole_polaron_mass_m_e": 1.8, "mean_longitudinal_polar_phonon_meV": 24}, "structure": {"cell": {"a": 4.107, "b": 18.557, "c": 13.191}, "sites": [["Ba", "4a", 0, 0.1207, 0], ["Ba", "4a", 0, 0.1304, 0.3662], ["Sc", "4a", 0, 0.2075, 0.661], ["Al", "4a", 0, 0.4378, 0.2542], ["Se", "4a", 0, 0.0498, 0.6521], ["Se", "4a", 0, 0.2955, 0.0291], ["Se", "4a", 0, 0.3124, 0.306], ["Se", "4a", 0, 0.3462, 0.6806], ["Se", "4a", 0, 0.5, 0.4079]], "relaxed_in": "r²SCAN+rVV10", "starting_structure": "a calculated one from the Alexandria database"}, "ground_state": {"method": "r²SCAN+rVV10", "program": "dft", "energy_above_hull_meV_per_atom": 9, "magnetic_order": "none"}, "notes_on_the_results": {"notes": ["ε∞ is 5.80 and ε₀ is 12.9, and 1/ε∞ − 1/ε₀, as a mean over directions, is 0.0950. The longitudinal polar modes that screen most lie between 10 and 42 meV. One mean stands for them only roughly.", "Electrons, at the zone-boundary point k = (0, 1, 0): the conductivity mass is 0.55, and α uses ⟨√m⟩² = 0.61. Summed over the polar modes, α is 1.86, and with a mean phonon of 23 meV the length √(ħ/2mω) is 16.4 Å. The polaron is bound by 44.5 meV, and its mass is 0.82. With the band's anisotropy, the coupling adds to the polaron's mass, to first order, as α = 2.07 would in a round band. By direction and band, the masses run from about 0.31 to 1.5 or more, so one mass stands for them only roughly.", "Holes, at Γ: the conductivity mass is 0.90, and α uses ⟨√m⟩² = 1.0. Summed over the polar modes, α is 2.39, and with a mean phonon of 24 meV the length √(ħ/2mω) is 12.4 Å. The polaron is bound by 59.3 meV, and its mass is 1.8. With the band's anisotropy, the coupling adds to the polaron's mass, to first order, as α = 3.41 would in a round band. By direction and band, the masses run from about 0.24 to 3.7 or more, so one mass stands for them only roughly. The band is no ellipsoid, and by a rough estimate its warping could change the polaron's mass by a tenth to a fifth.", "Each band within 0.12 eV of an edge is calculated out to 0.4 Å⁻¹ from it, and interpolated smoothly between the calculated directions. The conductivity mass is from the carriers' mean squared speed in those bands, by Boltzmann's weights. Their kT is set to two fifths of the phonons' energy, so that a parabolic band's current would be carried at that energy.", "For the coupling and the range of masses, a band is taken as a parabola in each direction, which understates α and the polaron's mass where it flattens further out. Where it doesn't reach the phonons' energy, the parabola is fitted where it comes nearest to that, and is rough. In the coupling, a split-off band counts by its Boltzmann factor at 300 K, or is left out if it's over 0.04 eV away and flat in some direction. A polaron's mass is the conductivity mass times the factor that Feynman's whole solution gives for the ellipsoid that best fits its band."]}, "run_times": {"this_property": ["r²SCAN+rVV10 finite-difference Γ-point phonons with their ground state (18 atoms, 40 k-points): 5.8 min on 16 vCPUs (Intel Xeon).", "r²SCAN DFPT permittivity and Born charges with their ground state (18 atoms, 40 k-points, further k-points of its own for the field's response): 89 s on 16 vCPUs (Intel Xeon).", "r²SCAN+rVV10 single point with band energies, 2 runs (18 atoms, 20 k-points, bands at 56 k-points): 28 to 46 s each on 16 vCPUs.", "r²SCAN+rVV10 single point with band energies (18 atoms, 20 k-points, bands at 169 k-points): 10 min on 4 vCPUs (Intel Xeon).", "Together these used 2.9 vCPU-hours."]}}